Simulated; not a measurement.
{"formula": "YbTe", "space_group": "Fm-3m", "property": "the elastic constants, and the bulk, shear and Young's moduli", "method": {"name": "small strains, starting from the crystal as relaxed in optB88-vdW", "program": "VASP 6.6.1", "run_in": "optB88-vdW", "as_run": ["VASP strained the relaxed crystal, in optB88-vdW."], "in_general": "The cell is strained slightly along each independent direction, its atoms are relaxed, and the elastic constants are read from the stresses, in the ground state's own method and magnetic order. The moduli are Hill's means for a dense polycrystal at 0 K. They say how a perfect crystal gives at first, and nothing of when it yields or breaks. Our DFT code, VASP or ABINIT gives the forces and stresses, and our own scripts fit the constants to them. Outside our DFT code they also relax the atoms, and they correct VASP's stress for its cutoff."}, "notes": ["VASP strained the relaxed crystal, in optB88-vdW."], "structure": {"cell": {"a": 6.274}, "sites": [["Yb", "4a", 0, 0, 0], ["Te", "4b", 0.5, 0.5, 0.5]], "relaxed_in": "optB88-vdW", "starting_structure": "a measured one from the Crystallography Open Database"}, "values": {"bulk_modulus_in_GPa": 41, "shear_modulus_in_GPa": 29, "Young's_modulus_in_GPa": 71}, "notes_on_the_results": {"notes": ["Elastic constants in GPa (atoms relaxed under strains of about 2%): C₁₁ = 109, C₁₂ = 7.1, C₄₄ = 19.7.", "A polycrystal, by Hill's mean: bulk modulus 41.2 GPa, shear modulus 29.2 GPa, Young's modulus 70.9 GPa, Poisson's ratio 0.21."]}, "run_times": {"this_calculation": ["The learned potential PET-OMat, finite-difference Hessian to precondition DFT's relaxation, 2 runs (2 atoms): 1 s each on 4 vCPUs (AMD EPYC).", "VASP, optB88-vdW relaxation in a fixed cell for the elastic constants, 2 runs (2 atoms, 19×19×19 k-mesh, 1 step): 2.2 to 3.7 min each on 16 vCPUs (AMD EPYC).", "Together these used 94 vCPU-minutes."]}}